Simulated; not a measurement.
{"formula": "GeAt4O12", "space_group": "P-1", "property": "doping limits", "method": {"name": "r²SCAN supercells of the charged native defects, at one k-point, corrected for their size, and set against HSE06's band edges", "program": "VASP 6.6.1, with our DFT code for the band edges and the permittivity, and pydefect 0.10.1 for the correction", "known_error": "Where two crystals' limits differed by 0.75 eV or more, the one with the lower value had reached the higher measured carrier density in 26 of 26 p-type pairs, mostly against three oxides, and 36 of 47 n-type ones, and in wide gaps the limits can be too hopeful by 0.7 eV or more."}, "notes": ["The limits are from vacancies of Ge, At and O; interstitial Ge, At and O; the antisites O on At, O on Ge, At on O, At on Ge, Ge on O and Ge on At. Of the sites of O, only three were calculated. Net charges are in brackets, with any spin. With its electrons paired, each is taken at its usual charges, or, if it has none, at growing charges of both signs, up to one that is too great for it, and beyond 4 only as far as its ions' full charges lead. Unpaired electrons are tried where one of those states has a level for them. A listed state needn't be the defect's stable one anywhere in the gap, and at a high charge may include carriers that the host traps beside it. The supercell has 68 atoms, and its images lie 10.1 Å apart. There, at one mean-value k-point, away from Γ, VASP relaxed 145 defect structures with PBEsol, and then, with r²SCAN, each defect's best at each charge that it held. A relaxation stops, often at its first step in the second functional, once it is predicted to gain under 4 meV more in the first or 8 meV in the second, and that gain is counted. One that runs out of steps may have up to 50 meV left. The size correction (after Kumagai and Oba) uses a static permittivity of 14 to 34 by axis.", "A limit is the Fermi level at which the first of these native defects costs nothing, and says nothing of whether a dopant dissolves or is shallow.", "The remaining notes are on the crystal's structure and ground state.", "Nearly all the compounds of At from which the hull is built are copies of like elements' compounds, so a missing competing phase is likelier than usual.", "Spin–orbit coupling, left out unless a result names it, is strong in At. In our r²SCAN tests it raised four astatides' formation energies by 0.2 eV per At atom, lowered KAtF₄'s by as much, and narrowed the astatides' gaps by up to 0.9 eV.", "The gap in r²SCAN is typically 20 to 30% too narrow, by our tests.", "With spin–orbit coupling a gap in r²SCAN is usually too narrow, so it needn't be nearer the real one than the gap without."], "values": {"host_band_gap_eV": 3.3, "p_type_limit_above_valence_band_eV": null, "n_type_limit_below_conduction_band_eV": null, "growth_for_these_limits": "the one that needs the least gas"}, "structure": {"cell": {"a": 5.065, "b": 6.019, "c": 8.132, "alpha": 88.39, "beta": 87.1, "gamma": 89.83}, "sites": [["Ge", "1a", 0, 0, 0], ["At", "2i", 0.0113, 0.7181, 0.3345], ["At", "2i", 0.4894, 0.7794, 0.728], ["O", "2i", 0.1593, 0.2391, 0.8773], ["O", "2i", 0.1894, 0.0426, 0.1934], ["O", "2i", 0.179, 0.5712, 0.6087], ["O", "2i", 0.2694, 0.1092, 0.5484], ["O", "2i", 0.2723, 0.8001, 0.9319], ["O", "2i", 0.3437, 0.4954, 0.2167]], "relaxed_in": "r²SCAN", "starting_structure": "a guess, made by putting other elements into another crystal's structure, with its cell estimated from like compounds, by learned potentials and a fit to DFT's volumes"}, "ground_state": {"method": "r²SCAN", "program": "our DFT code", "energy_above_hull_meV_per_atom": 58, "magnetic_order": "none"}, "notes_on_the_results": {"notes": ["Aligned by the mean electrostatic potential, HSE06's valence-band top lies 0.57 eV below r²SCAN's, and its conduction-band bottom 0.25 eV above r²SCAN's, whose gap is 2.48 eV with the supercell's settings. These values leave out spin–orbit coupling, which narrows the ground state's gap by 0.44 eV. HSE06 can make a gap this wide too narrow, and both limits too hopeful. In our tests the limits were up to 0.7 eV too hopeful in main-group oxides and nitrides, and the gaps fell shortest in salts, while those of titanates and a tantalate were about right. The chemical potentials are bounded by the crystal's competing phases, calculated in our DFT code with r²SCAN at 0 K, and by O₂ at 1000 K and 1 bar, with free energies from CODATA and the NIST-JANAF tables. Any lower form of its own formula is ignored. These energies put the crystal 58 meV per atom above its competing phases of other formulas, so it is taken as level with them, which narrows the chemical potentials' range or fixes them. No growth is in equilibrium with so unstable a crystal. Its own atoms' chemical potentials are on average 0.06 eV higher than those that are used, and one element's may be many times that, which could shift a limit either way.", "p-type limit: not settled, since the atoms didn't settle around one form of At on O (7+) and the whole cell rearranged around one form of At on O (4+, spin 1/2), which might pin first. The structures that did settle put it at 1.45 eV or more, counted from the valence-band top into the gap. With the Fermi level at that value, At on Ge (+) costs nothing. This is with chemical potentials, counted from the elements at 0 K, of −4.53 eV for Ge, 0.00 eV for At and −0.46 eV for O, in equilibrium with elemental At, solid At₂O₅ (structure by analogy) and solid GeO₂ from the Materials Project. By these energies the crystal can't form from O₂ at 1000 K and 1 bar (−1.10 eV for O), so the growth that needs the least of that gas is taken, whether or not it is the best. For p-type doping it is usually the worst. The limit depends on how stable solid At₂O₅ really is, for which only a predicted structure was used.", "In that growth, with the Fermi level at the valence-band top, the formation energies, in the order in which the donors would pin it, are −1.45 eV for At on Ge (+), −5.35 eV for interstitial Ge (4+), −5.08 eV for interstitial At (4+, spin 1/2), −6.24 eV for interstitial At (5+), −6.80 eV for At on O (6+, spin 1/2), −7.89 eV for At on O (7+), −4.41 eV for Ge on O (4+), −6.55 eV for Ge on O (6+), −5.39 eV for At on O (5+), −5.23 eV for Ge on O (5+, spin 1/2), −3.12 eV for interstitial Ge (3+, spin 1/2), −3.39 eV for At on O (4+, spin 1/2), −2.49 eV for At on O (3+), −1.65 eV for the O vacancy (2+), −1.73 eV for Ge on O (3+, spin 1/2), −0.86 eV for At on O (2+, spin 1/2), −0.31 eV for the O vacancy (+, spin 1/2), −0.13 eV for Ge on O (2+), 0.40 eV for interstitial Ge (2+), 0.67 eV for O on Ge (3+, spin 3/2), 1.01 eV for At on O (+), 4.87 eV for O on Ge (2+) and 5.46 eV for O on At (+). For O on At (3+), O on Ge (4+), O on Ge (5+) and a lower form of Ge on O (2+) there is only a rough estimate from PBEsol, by which each would pin the Fermi level later. At on Ge (+) has 6 O at 2.11 to 2.15 Å, where Ge had 6 O at 1.90 Å.", "n-type limit: not settled, since the atoms didn't settle around one form of O on Ge (4−) and the whole cell rearranged around O on Ge (6−), which might pin first. The structures that did settle put it at 0.82 eV or more, counted from the conduction-band bottom into the gap. With the Fermi level at that value, interstitial O (2−) costs nothing. This is in the same growth. The limit depends on how stable solid At₂O₅ really is, for which only a predicted structure was used.", "In that growth, with the Fermi level at the conduction-band bottom, the formation energies, in the order in which the acceptors would pin it, are −1.63 eV for interstitial O (2−), −2.83 eV for the Ge vacancy (4−), −3.48 eV for the At vacancy (5−), −1.79 eV for Ge on At (3−), −2.74 eV for O on At (5−), −3.51 eV for O on At (7−), −1.96 eV for O on At (4−, spin 1/2), −0.81 eV for Ge on At (2−, spin 1/2), −0.18 eV for O on Ge (5−, spin 1/2), −0.10 eV for O on Ge (4−), 0.27 eV for O on At (3−), 0.26 eV for Ge on At (−), 1.23 eV for O on Ge (2−), 1.31 eV for O on At (2−, spin 1/2), 2.60 eV for At on O (−), 2.80 eV for O on Ge (−, spin 1/2), 3.10 eV for O on At (−) and 7.02 eV for Ge on O (2−). For O on Ge (3−), a lower form of At on O (−), At on O (3−), a lower form of Ge on O (2−) and Ge on O (4−) there is only a rough estimate from PBEsol, by which each would pin the Fermi level later. Interstitial O (2−) has 1 At at 1.98 Å and 1 O at 2.40 Å, and one O atom has moved 1.1 Å away from it.", "O on Ge (+) is left out, since it doesn't hold that charge here, and takes electrons from the valence band or from distant atoms. O on At (6−) and Ge on O (−) are left out, since each doesn't hold that charge here, and gives electrons to the conduction band or to distant atoms. Whether a defect holds a charge was tested only in PBEsol or r²SCAN, so a state that is left out might be held with the Fermi level between r²SCAN's band edge and HSE06's. One of the runs for O on Ge (3+, spin 3/2) gave no usable energy, so a cheaper form may have been missed."]}, "run_times": {"this_property": ["Our DFT code, r²SCAN single point (17 atoms, 40 k-points): 19 s on 4 vCPUs (Intel Xeon).", "Our DFT code, HSE06 single point with band energies (17 atoms, 40 k-points, bands at 2 k-points): 2.3 min on 16 vCPUs (Intel Xeon).", "Our DFT code, r²SCAN single point with band energies (17 atoms, 80 k-points, bands at 4 k-points): 17 s on 16 vCPUs (Intel Xeon).", "Our DFT code, r²SCAN DFPT Γ-point phonons, permittivity and Born charges with their ground state (17 atoms, 72 k-points, 384-point k-mesh for the field's response in a reduced basis): 45 min on 16 vCPUs (Intel Xeon).", "pydefect, finite-size charge corrections, 190 runs: 1 to 5 s each on 4 vCPUs, summing to 7.7 min.", "Our DFT code, r²SCAN DFPT permittivity and Born charges with their ground state (17 atoms, 72 k-points, 384-point k-mesh for the field's response in a reduced basis): 5.1 min on 16 vCPUs (AMD EPYC).", "Our DFT code, RPA@r²SCAN dielectric matrix at one q-point with its ground state (17 atoms, 2 k-points, 1,032 empty bands, 150 eV screening cutoff): 21 s on 16 vCPUs (Intel Xeon).", "Our DFT code, DD-RSH-CAM single point (17 atoms, 40 k-points): 2.3 min on 16 vCPUs (Intel Xeon).", "Our DFT code, DD-RSH-CAM's screened stand-in single point with band energies (17 atoms, 40 k-points, bands at 2 k-points): 96 s on 16 vCPUs (AMD EPYC).", "Its runs, timed or not, include those on the perfect crystal, and any on an element, but not those behind its hull of competing phases."]}}